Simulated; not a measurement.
{"formula": "Zn2CrO4", "space_group": "Imma", "property": "band gap", "method": {"name": "HSE06, without phonons or spin–orbit coupling", "program": "dft", "known_error": "In our tests on 44 magnetic insulators of 3d metals, HSE06 missed the measured gap, mostly an edge of absorption, by 0.7 eV on average, and was usually too wide."}, "notes": ["The least direct gap is taken within one spin.", "HSE06's band edges were sought on its k-mesh, at points where the ground state's bands lie at or near their edges, and where its own levels pointed to a narrower gap. So a place that symmetry doesn't fix is usually taken from those bands, and is only rough.", "HSE06 can hold up moments and open a false gap in a compound that is really a metal, as many with one d electron or a mixed valence are.", "Coordinates of k are in the reciprocal axes of the conventional cell.", "The remaining notes are on the crystal's structure and ground state.", "r²SCAN+U can choose the wrong magnetic order, or give one to a crystal that really has none."], "caution": "The crystal's structure or ground state is in some doubt; see the notes after the results.", "structure": {"cell": {"a": 5.827, "b": 5.881, "c": 8.493}, "sites": [["Zn", "4c", 0.25, 0.25, 0.25], ["Zn", "4e", 0, 0.25, 0.6356], ["Cr", "4a", 0, 0, 0], ["O", "8h", 0, 0.0121, 0.223], ["O", "8i", 0.2236, 0.25, 0.999]], "relaxed_in": "r²SCAN+U (U = 1 eV on Cr)", "starting_structure": "a calculated one from the Alexandria database"}, "values": {"band_gap_eV": 1.22, "gap_type": "indirect", "valence_top_at": "Γ", "conduction_bottom_at": "near k = (0, 0.2, 1)", "least_direct_gap_eV": 1.29, "least_direct_gap_at": "zone-boundary point k = (0, 0, 1)", "sizes_of_the_largest_moments_within_atomic_spheres_μB": {"Cr": 1.76}}, "ground_state": {"method": "r²SCAN+U", "program": "dft", "energy_above_hull_meV_per_atom": 64, "band_gap_eV": 0.0, "magnetic_order": "ferromagnetic"}, "notes_on_the_results": {"notes": ["Both edges belong to the majority spin.", "The structure was relaxed as a metal's, since r²SCAN+U leaves it no gap.", "The remaining notes are on the crystal's structure and ground state.", "The crystal comes out as a metal with its U, which suits insulators: a U favours moments, and an order of charges or orbitals that would open a gap can be missed."]}, "run_times": {"this_property": ["HSE06 single point with band energies, 2 runs (14 atoms, 5×5×5 k-mesh, spin-polarised): 73 s (bands at 15 k-points) and 74 s (bands at 4 k-points) on 16 vCPUs (AMD EPYC)."]}}